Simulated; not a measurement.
{"formula": "ScCuZn4", "space_group": "Pmma", "property": "electric field gradients and quadrupole couplings", "method": {"name": "r²SCAN", "program": "dft", "known_error": "In our tests on 74 crystals, 83 quadrupole couplings of various elements lay typically 10% from the measured ones, and within 25% four times in five, though small ones can be far off."}, "notes": ["The gradients are for atoms at rest. Vzz is the tensor's principal value of largest size. A coupling is the size of eQVzz/h, for the isotope's tabulated quadrupole moment Q (Stone, IAEA, INDC(NDS)-0833, 2021). A site's number counts its element's sites in the structure's order."], "caution": "Some of these results are doubtful; see the notes after them.", "values": {"sites": {"Sc": {"Vzz_1e21_V_per_m2": 1.54, "asymmetry": 0.83, "isotope": "45Sc", "quadrupole_coupling_size_MHz": 8.17, "highest_NQR_line_MHz": 1.62}, "Cu": {"Vzz_1e21_V_per_m2": 2.16, "asymmetry": 0.32, "Vzz_axis": "along c", "isotope": "63Cu", "quadrupole_coupling_size_MHz": 11.5, "highest_NQR_line_MHz": 5.84}, "Zn1": {"Vzz_1e21_V_per_m2": -3.97, "asymmetry": 0.18, "isotope": "67Zn", "quadrupole_coupling_size_MHz": 11.7, "highest_NQR_line_MHz": 3.49}, "Zn2": {"Vzz_1e21_V_per_m2": 3.17, "asymmetry": 0.05, "isotope": "67Zn", "quadrupole_coupling_size_MHz": 9.36, "highest_NQR_line_MHz": 2.81}, "Zn3": {"Vzz_1e21_V_per_m2": 2.16, "asymmetry": 0.14, "isotope": "67Zn", "quadrupole_coupling_size_MHz": 6.36, "highest_NQR_line_MHz": 1.9}}}, "structure": {"cell": {"a": 6.95, "b": 3.959, "c": 6.656}, "sites": [["Sc", "2e", 0.25, 0, 0.3744], ["Cu", "2e", 0.25, 0, 0.7684], ["Zn", "2a", 0, 0, 0], ["Zn", "2f", 0.25, 0.5, 0.0522], ["Zn", "4j", 0.0544, 0.5, 0.6848]], "relaxed_in": "r²SCAN", "starting_structure": "a calculated one from the Alexandria database"}, "ground_state": {"method": "r²SCAN", "program": "dft", "energy_above_hull_meV_per_atom": 47, "magnetic_order": "none"}, "notes_on_the_results": {"notes": ["By Löwdin's projections, Cu's d orbitals hold 9.78 electrons, and dxy + dx²−y² − (dxz + dyz)/2 − dz² is +0.02, with z along the axis of Vzz. These counts move charge from anions to cations, so they compare only between sites with like neighbours, and to about 0.03 electron. A positive imbalance makes Vzz more positive, but uneven p orbitals, which aren't counted, often outweigh it.", "At Sc, Zn1, Zn2 and Zn3, a coarser mesh of k-points may change the gradient by up to a quarter, or by 0.04 × 10²¹ V/m² where it is small.", "Where the asymmetry is near 1, Vzz's sign and axis say little."]}, "run_times": {"this_property": ["r²SCAN single point with electric field gradients (12 atoms, 1,008 k-points): 23 s on 16 vCPUs (AMD EPYC).", "r²SCAN single point with electric field gradients (12 atoms, 450 k-points): 39 s on 4 vCPUs (AMD EPYC).", "r²SCAN single point (12 atoms, 450 k-points): 47 s on 4 vCPUs (AMD EPYC).", "Together these used 12 vCPU-minutes."]}}